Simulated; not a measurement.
{"formula": "BaAuSn2As", "space_group": "Cmcm", "property": "orbital make-up of the electronic states", "method": {"name": "r²SCAN+rVV10, with Löwdin's projections of the states", "program": "our DFT code", "known_error": "In our tests on 61 crystals, our DFT code and VASP agreed within 0.05 eV on a centre and 1 point on a share nine times in ten, but another choice of orbitals often changes a share by 10 to 60% of itself, and typically moves a centre by 0.1 eV, or by 0.3 for an early metal's d and 0.7 for a metal's p."}, "notes": ["Our DFT code projects the states on free atoms' orbitals, made orthogonal by Löwdin's method, and our own script averages over energy, so counts and shares are approximate.", "A shell's centre is the mean energy of the middle 80% of its filled states, over all its element's atoms, and its marks are the means around their 10% and 90% points. Its count includes its share of the bonds, so a formally empty shell has one too.", "Energies are from the Fermi level, and states are counted down to −12 eV, or −17 for Ba 5p, Sn 5s, Sn 5p, As 4s and As 4p. A shell may have gaps between its marks, so its centre is a mean and needn't be a level. Weight in a distant band can pull a mark far out, and the centre too.", "Densities of states are of both spins, and are converged to about 5%, except beside narrow peaks and in dips. Those at the Fermi level are averaged over about 0.1 eV, so beside a steep edge they take in its tail.", "The rest of the states lies in shells that aren't named, such as most elements' outer s, or in no orbital, as between the atoms. Most metals' empty p shells aren't projected on, so their neighbours' counts and shares take in part of that weight.", "The empty d shell of Ba is projected on for the shares, and not for the counts.", "The d shell of Ba is wide enough to take in part of the neighbours' states, so its weight at the Fermi level can be too high.", "These states are calculated without spin–orbit coupling, which would split Au 5d, Ba 5p and Sn 5p."], "values": {"filled_shells": {"Ba 5p": {"electrons_per_atom": 6.0, "centre_eV": -13.52, "lower_mark_eV": -13.8, "upper_mark_eV": -12.6}, "Au 5d": {"electrons_per_atom": 9.6, "centre_eV": -5.1, "lower_mark_eV": -6.1, "upper_mark_eV": -4.0}, "Sn 5s": {"electrons_per_atom": 1.6, "centre_eV": -7.25, "lower_mark_eV": -10.5, "upper_mark_eV": -1.9}, "Sn 5p": {"electrons_per_atom": 2.6, "centre_eV": -3.63, "lower_mark_eV": null, "upper_mark_eV": -0.8}, "As 4s": {"electrons_per_atom": 1.7, "centre_eV": -10.19, "lower_mark_eV": -12.2, "upper_mark_eV": -5.4}, "As 4p": {"electrons_per_atom": 4.3, "centre_eV": -2.03, "lower_mark_eV": -5.8, "upper_mark_eV": -0.8}}, "states_at_the_fermi_level_per_eV_per_atom": 0.29, "mean_states_per_eV_per_atom_in_ranges_from_the_fermi_level": {"−1.5 to 0 eV": 0.45, "−0.3 to 0 eV": 0.22, "0 to 0.3 eV": 0.42, "0 to 1.5 eV": 0.38}, "shares_at_the_fermi_level_percent": {"Sn 5p": 42, "As 4p": 17, "Ba 5d": 15, "Sn 5s": 9, "Au 5d": 3, "As 4s": 1, "the rest": 12}, "states_at_the_fermi_level_per_eV_per_atom_of_its_element": {"Ba 5d": 0.22, "Au 5d": 0.046, "Sn 5s": 0.066, "Sn 5p": 0.3, "As 4s": 0.015, "As 4p": 0.25}}, "structure": {"cell": {"a": 4.558, "b": 14.913, "c": 8.349}, "sites": [["Ba", "4c", 0, 0.4343, 0.25], ["Au", "4c", 0, 0.7271, 0.25], ["Sn", "8f", 0, 0.1778, 0.0615], ["As", "4a", 0, 0, 0]], "relaxed_in": "r²SCAN+rVV10", "starting_structure": "a calculated one from the Alexandria database"}, "ground_state": {"method": "r²SCAN+rVV10", "program": "our DFT code", "energy_above_hull_meV_per_atom": 101, "magnetic_order": "none"}, "notes_on_the_results": {"notes": ["Part of Sn 5p lies far down, among the s bands, which pull its lower mark down to −8.5 eV, so that isn't given as a value.", "Within 1.5 eV of the Fermi level the density of states, per eV and atom and averaged over about 0.1 eV, is highest (0.69) at the lower end of that range. Within 1.5 eV of the Fermi level it is lowest (0.21) at −0.20 eV."]}, "run_times": {"this_property": ["Our DFT code, r²SCAN+rVV10 single point with density of states, 2 runs (10 atoms, 320 k-points, 1,800-point k-mesh for the density of states): 52 to 62 s each on 16 vCPUs.", "Of these, the runs added for the analysis of the shells (methods run: r²SCAN+rVV10) used 17 vCPU-minutes.", "Of these, the runs added for the analysis of the Fermi level (methods run: r²SCAN+rVV10) used 14 vCPU-minutes.", "A calculation may also rest on runs that weren't added for it."]}}